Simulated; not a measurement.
{"material": "CoAl on 6H-SiC(0001)", "family": "contacts to silicon carbide", "design": {"semiconductor": "6H-SiC", "face": "(0001)", "contact": "CoAl"}, "name": "CoAl on 6H-SiC(0001)", "semiconductor": "6H-SiC", "semiconductor_face": "(0001)", "contact": "CoAl", "contact_structure": "CsCl type", "contact_space_group": "Pm-3m", "spin": "none, so any magnetic order is left out", "terminating_element": null, "segregated_element": null, "method": "Periodic cells of alternating semiconductor and contact, each with two interfaces and its own orientation of the contact, which takes the strain. The learned potential PET-MAD chose each cell's endings and arrangement. Our DFT code then relaxed all but the semiconductor's middle in r²SCAN (PAW, 480 eV). A barrier joins r²SCAN's Fermi level to the bulk's HSE06 band edges through the electrostatic potential in that middle, with spin–orbit coupling in the valence edge. It is the named face's, and the interface energy is the mean of that face's and the opposite one's. The interface energy is against the bulk semiconductor and the strained contact, whose strain energy is the learned potential's, at the chemical potentials given, which are in the middle of any range that is left free, and against the pure element for any added atoms. That with no reservoir has each cell at the potentials that favour it least, of those that the two crystals allow. A relaxation has settled once its forces are under 0.12 eV/Å and the next step promises under 0.03 eV, or once they are under 0.35 eV/Å and two steps have gained under 0.03 eV.", "check_against_measurements": {"summary": "This method failed its comparison with measurements on such contacts. Against 8 published barriers of cleanly laid or reacted contacts on bare 6H-SiC, it was 0.39 eV off (root mean square), and 0.18 eV too high on average. Seven more, on oxygen-covered 3C-SiC, were 0.71 eV too low. Over all 15, the difference between two contacts was 0.51 eV off, which is worse than the 0.41 eV of predicting none, and had the right sign in only 12 of 23 pairs that differ by 0.2 eV or more. Most compounds, and interface energies, are unchecked. The calculated gaps are 0.11 to 0.14 eV under the measured ones in Hara's thesis (Kyoto University). So these values are this method's, and aren't known to be a real contact's.", "properties": {}}, "notes": ["on this polar face the barrier is rough, as the potential's slope in the semiconductor's middle is followed in a straight line to the face", "every interface is clean and at 0 K; the search lets the outer 3 to 4 Å of each crystal mix, which for a reactive metal can take up most or all of the contact, as that may be only 11 Å thick", "the search is short and can miss the lowest arrangement, and the barriers have no image lowering or band bending", "the k-mesh is shifted to leave out the zone's centre, so states at a band's very edge aren't sampled; a negative barrier means that the Fermi level lies in the band, and its size is rough", "VASP supplied the band edges' small steps from the k-mesh to the true extrema, and the spin–orbit shift", "the search could add or remove outer atoms, so the element that meets the contact needn't be the one that usually ends this face"], "caution": "Some of these results are doubtful; see the notes after them.", "electron_barrier_eV": 1.12, "hole_barrier_eV": 1.79, "hse06_band_gap_eV": 2.91, "interface_energy_J_per_m2": 1.67, "interface_energy_with_no_reservoir_J_per_m2": 2.19, "values_are": "means over the cells", "cells_without_a_result": 0, "barrier_standard_error_eV": 0.23, "barrier_standard_error_is": "from these cells' scatter", "chemical_potentials_against_the_elements_eV": {"Si": -0.36, "C": -0.36, "Co": -0.54, "Al": -0.54}, "cells": [{"contact_face": "(100)", "contact_strains_percent": [-1.9, -5.7], "area_angstrom2": 73.8, "formula": "C72Al50Co52Si81", "electron_barrier_eV": 1.03, "hole_barrier_eV": 1.88, "interface_energy_J_per_m2": 1.57, "rough_electron_barrier_at_the_opposite_face_eV": 0.91, "k_mesh": [6, 2, 1], "largest_force_eV_per_angstrom": 0.049, "relaxation_settled": true, "thickest_mixed_layer_angstrom": 0.0, "contact_atoms": 102, "contact_atoms_over_3.6_angstrom_from_the_semiconductors": 71, "structure_from_the_learned_potential": {"lattice_angstrom": [[0.0, 5.329, 0.0], [-13.845, -2.664, 0.0], [2.924, 2.367, 37.397]], "species": ["Co", "Co", "Co", "Co", "Co", "Co", "Co", "Co", "Co", "Co", "Al", "Al", "Al", "Al", "Al", "Al", "Al", "Al", "Al", "Al", "Co", "Co", "Co", "Co", "Co", "Co", "Co", "Co", "Co", "Co", "Si", "Si", "Si", "Si", "Si", "Si", "Si", "Si", "Si", "C", "C", "C", "C", "C", "C", "C", "C", "C", "Si", "Si", "Si", "Si", "Si", "Si", "Si", "Si", "Si", "C", "C", "C", "C", "C", "C", "C", "C", "C", "Si", "Si", "Si", "Si", "Si", "Si", "Si", "Si", "Si", "C", "C", "C", "C", "C", "C", "C", "C", "C", "Si", "Si", "Si", "Si", "Si", "Si", "Si", "Si", "Si", "C", "C", "C", "C", "C", "C", "C", "C", "C", "Si", "Si", "Si", "Si", "Si", "Si", "Si", "Si", "Si", "C", "C", "C", "C", "C", "C", "C", "C", "C", "Si", "Si", "Si", "Si", "Si", "Si", "Si", "Si", "Si", "C", "C", "C", "C", "C", "C", "C", "C", "C", "Si", "Si", "Si", "Si", "Si", "Si", "Si", "Si", "Si", "C", "C", "C", "C", "C", "C", "C", "C", "C", "Si", "Si", "Si", "Si", "Si", "Si", "Si", "Si", "Si", "C", "C", "C", "C", "C", "C", "C", "C", "C", "Si", "Si", "Si", "Si", "Si", "Si", "Si", "Si", "Si", "Co", "Co", "Al", "Al", "Al", "Al", "Al", "Al", "Al", "Al", "Al", "Al", "Co", "Co", "Co", "Co", "Co", "Co", "Co", "Co", "Co", "Co", "Al", "Al", "Al", "Al", "Al", "Al", "Al", "Al", "Al", "Al", "Co", "Co", "Co", "Co", "Co", "Co", "Co", "Co", "Co", "Co", "Al", "Al", "Al", "Al", "Al", "Al", "Al", "Al", "Al", "Al", "Co", "Co", "Co", "Co", "Co", "Co", "Co", "Co", "Co", "Co", "Al", "Al", "Al", "Al", "Al", "Al", "Al", "Al", "Al", "Al"], "cartesian_positions_angstrom": [[-10.916, 0.422, -14.116], [-13.7, 0.422, -14.115], [-10.916, 3.102, -14.114], [-13.7, -2.228, -14.113], [-8.137, 0.426, -14.087], [-8.137, 3.097, -14.086], [-2.632, 3.09, -14.084], [-2.631, 0.432, -14.085], [-5.384, 3.094, -14.058], [-5.384, 0.429, -14.058], [-12.308, 1.759, -12.724], [-9.53, 1.76, -12.68], [-1.241, 4.425, -12.679], [-9.53, -0.9, -12.646], [-1.241, 1.764, -12.644], [-12.308, -0.9, -12.627], [-3.993, 4.426, -12.604], [-6.777, 1.762, -12.605], [-6.766, -0.902, -12.601], [-4.004, 1.762, -12.6], [-10.928, 3.047, -11.175], [-13.688, -2.282, -11.174], [-10.923, 0.48, -11.156], [-13.69, 0.48, -11.155], [-2.567, 0.417, -11.012], [-8.205, 3.083, -11.013], [-2.577, 3.109, -11.008], [-8.193, 0.445, -11.01], [-5.381, 0.431, -10.967], [-5.39, 3.096, -10.968], [-12.307, 1.781, -9.845], [-1.239, 4.423, -9.765], [-9.53, 1.758, -9.765], [-10.127, -0.918, -9.724], [-4.117, 4.419, -9.709], [-6.653, 1.754, -9.709], [-0.64, 1.747, -9.722], [-7.05, -0.913, -9.701], [-3.72, 1.75, -9.701], [-12.308, 1.783, -7.928], [-0.098, 1.761, -7.896], [-10.67, -0.905, -7.896], [-1.5, 4.435, -7.873], [-9.269, 1.771, -7.873], [-3.192, 1.766, -7.848], [-7.577, -0.899, -7.848], [-6.236, 1.769, -7.84], [-4.534, 4.433, -7.84], [-12.307, -0.017, -7.354], [-1.606, 2.668, -7.237], [-9.164, 0.003, -7.237], [-13.838, 2.658, -7.238], [-10.777, 2.657, -7.238], [-7.727, 2.669, -7.211], [-3.043, 0.005, -7.211], [-6.092, 0.006, -7.204], [-4.678, 2.67, -7.204], [-12.308, -0.01, -5.415], [-9.211, -0.0, -5.349], [-10.777, 2.661, -5.352], [-6.132, 0.004, -5.326], [-7.709, 2.667, -5.332], [-3.061, 0.002, -5.332], [-4.638, 2.669, -5.326], [0.006, -0.004, -5.352], [-1.56, 2.664, -5.349], [-0.0, 1.777, -4.736], [-10.769, -0.888, -4.735], [-12.307, 1.765, -4.73], [-7.682, -0.887, -4.71], [-9.238, 1.776, -4.712], [-4.604, 4.443, -4.704], [-6.165, 1.779, -4.704], [-1.532, 4.44, -4.712], [-3.087, 1.778, -4.71], [0.0, 1.776, -2.831], [-10.768, -0.888, -2.831], [-12.307, 1.776, -2.831], [-7.692, -0.888, -2.831], [-9.23, 1.776, -2.831], [-4.615, 4.441, -2.831], [-6.153, 1.776, -2.831], [-1.538, 4.441, -2.831], [-3.077, 1.776, -2.831], [-1.538, 0.888, -2.204], [-12.307, -1.776, -2.204], [0.0, 3.553, -2.204], [-9.23, -1.776, -2.204], [-10.768, 0.888, -2.204], [-6.153, 3.553, -2.204], [-7.692, 0.888, -2.204], [-3.077, 3.553, -2.204], [-4.615, 0.888, -2.204], [-1.538, 0.888, -0.317], [-12.307, -1.776, -0.317], [0.0, 3.553, -0.317], [-9.23, -1.776, -0.317], [-10.768, 0.888, -0.317], [-6.153, 3.553, -0.317], [-7.692, 0.888, -0.317], [-3.077, 3.553, -0.317], [-4.615, 0.888, -0.317], [-12.307, 0.0, 0.314], [-9.23, 0.0, 0.314], [-10.768, 2.664, 0.314], [-6.153, 0.0, 0.314], [-7.692, 2.664, 0.314], [-3.077, 0.0, 0.314], [-4.615, 2.664, 0.314], [0.0, 0.0, 0.314], [-1.538, 2.664, 0.314], [-12.307, 0.0, 2.206], [-9.23, 0.0, 2.206], [-10.768, 2.664, 2.206], [-6.153, 0.0, 2.206], [-7.692, 2.664, 2.206], [-3.077, 0.0, 2.206], [-4.615, 2.664, 2.206], [0.0, 0.0, 2.206], [-1.538, 2.664, 2.206], [-1.538, 0.888, 2.831], [-12.307, -1.776, 2.831], [0.0, 3.553, 2.831], [-9.23, -1.776, 2.831], [-10.768, 0.888, 2.831], [-6.153, 3.553, 2.831], [-7.692, 0.888, 2.831], [-3.077, 3.553, 2.831], [-4.615, 0.888, 2.831], [-1.541, 0.887, 4.726], [-12.31, -1.773, 4.719], [-0.003, 3.554, 4.722], [-9.226, -1.773, 4.719], [-10.768, 0.892, 4.716], [-6.15, 3.552, 4.726], [-7.688, 0.888, 4.721], [-3.078, 3.552, 4.728], [-4.614, 0.888, 4.728], [-0.006, 1.778, 5.346], [-10.768, -0.886, 5.332], [-12.309, 1.778, 5.335], [-7.686, -0.886, 5.346], [-9.228, 1.778, 5.336], [-4.614, 4.441, 5.358], [-6.152, 1.776, 5.352], [-1.541, 4.44, 5.352], [-3.078, 1.776, 5.358], [-10.769, -0.885, 7.218], [-9.23, 1.778, 7.224], [-12.307, 1.778, 7.224], [-7.686, -0.885, 7.244], [-0.007, 1.78, 7.244], [-6.155, 1.777, 7.25], [-1.535, 4.442, 7.251], [-3.08, 1.776, 7.257], [-4.612, 4.442, 7.256], [-10.769, 2.67, 7.838], [-13.839, 2.666, 7.853], [-7.698, 2.666, 7.852], [-12.302, -0.0, 7.848], [-9.235, 0.0, 7.848], [-6.144, 0.003, 7.886], [-1.55, 2.667, 7.887], [-4.618, 2.666, 7.89], [-3.074, 0.001, 7.89], [-13.84, 2.656, 9.728], [-7.706, 2.656, 9.727], [-10.77, 2.666, 9.728], [-12.294, -0.008, 9.745], [-9.247, -0.008, 9.744], [-4.631, 2.659, 9.788], [-3.067, -0.006, 9.789], [-6.137, -0.003, 9.81], [-1.56, 2.661, 9.813], [-9.278, 1.752, 10.339], [-12.263, 1.753, 10.339], [-7.703, -0.871, 10.356], [-13.837, -0.871, 10.356], [-6.169, 1.781, 10.408], [-1.528, 4.445, 10.41], [-10.769, -0.912, 10.444], [-4.583, 4.417, 10.48], [-3.115, 1.753, 10.481], [-7.852, 2.738, 11.753], [-13.683, -2.591, 11.753], [-9.425, -1.22, 12.962], [-12.112, -1.218, 12.965], [-3.794, 1.486, 13.005], [-3.895, 4.151, 13.006], [-9.378, 1.449, 13.056], [-12.156, 1.45, 13.055], [-6.579, -1.191, 13.098], [-1.111, 1.472, 13.098], [-6.529, 1.442, 13.115], [-1.161, 4.106, 13.114], [-10.767, 0.124, 14.488], [-7.994, 2.796, 14.496], [-13.542, -2.533, 14.494], [-10.768, 2.797, 14.525], [-5.212, 0.141, 14.54], [-2.48, 2.805, 14.538], [-8.006, 0.124, 14.547], [-13.529, 0.124, 14.545], [-5.181, 2.801, 14.556], [-2.51, 0.137, 14.556], [-9.388, -1.202, 15.99], [-9.388, 1.462, 15.991], [-12.147, -1.202, 15.988], [-12.148, 1.461, 15.989], [-6.615, 1.467, 16.0], [-1.077, 4.131, 15.997], [-6.608, -1.199, 16.001], [-1.083, 1.465, 15.998], [-3.845, 1.469, 16.032], [-3.846, 4.133, 16.032], [-13.534, 0.132, 17.466], [-2.456, 2.799, 17.481], [-5.233, 2.798, 17.484], [-8.001, 2.798, 17.453], [-10.769, 2.796, 17.468], [-13.536, -2.531, 17.446], [-2.456, 0.134, 17.481], [-5.233, 0.135, 17.484], [-8.002, 0.132, 17.472], [-10.769, 0.131, 17.473], [-12.156, -1.2, 18.92], [-1.073, 1.466, 18.923], [-3.842, 1.466, 18.931], [-6.616, 1.465, 18.926], [-9.385, 1.465, 18.921], [-12.156, 1.465, 18.919], [-1.072, 4.13, 18.923], [-3.843, 4.131, 18.931], [-6.616, -1.199, 18.926], [-9.385, -1.2, 18.922], [-13.543, 0.132, 20.382], [-2.458, 2.797, 20.386], [-5.224, 2.798, 20.384], [-7.997, 2.797, 20.381], [-10.774, 2.796, 20.38], [-13.543, -2.532, 20.38], [-2.457, 0.133, 20.384], [-5.223, 0.132, 20.386], [-7.997, 0.132, 20.383], [-10.774, 0.132, 20.382], [-12.165, -1.2, 21.837], [-1.084, 1.465, 21.85], [-3.834, 1.465, 21.848], [-6.602, 1.465, 21.834], [-9.385, 1.464, 21.827], [-12.167, 1.464, 21.833], [-1.085, 4.129, 21.849], [-3.835, 4.13, 21.85], [-6.604, -1.2, 21.838], [-9.386, -1.2, 21.829]]}, "structure_relaxed_in_r2scan": {"lattice_angstrom": [[0.0, 5.329, 0.0], [-13.845, -2.664, 0.0], [2.924, 2.392, 37.422]], "species": ["Co", "Co", "Co", "Co", "Co", "Co", "Co", "Co", "Co", "Co", "Al", "Al", "Al", "Al", "Al", "Al", "Al", "Al", "Al", "Al", "Co", "Co", "Co", "Co", "Co", "Co", "Co", "Co", "Co", "Co", "Si", "Si", "Si", "Si", "Si", "Si", "Si", "Si", "Si", "C", "C", "C", "C", "C", "C", "C", "C", "C", "Si", "Si", "Si", "Si", "Si", "Si", "Si", "Si", "Si", "C", "C", "C", "C", "C", "C", "C", "C", "C", "Si", "Si", "Si", "Si", "Si", "Si", "Si", "Si", "Si", "C", "C", "C", "C", "C", "C", "C", "C", "C", "Si", "Si", "Si", "Si", "Si", "Si", "Si", "Si", "Si", "C", "C", "C", "C", "C", "C", "C", "C", "C", "Si", "Si", "Si", "Si", "Si", "Si", "Si", "Si", "Si", "C", "C", "C", "C", "C", "C", "C", "C", "C", "Si", "Si", "Si", "Si", "Si", "Si", "Si", "Si", "Si", "C", "C", "C", "C", "C", "C", "C", "C", "C", "Si", "Si", "Si", "Si", "Si", "Si", "Si", "Si", "Si", "C", "C", "C", "C", "C", "C", "C", "C", "C", "Si", "Si", "Si", "Si", "Si", "Si", "Si", "Si", "Si", "C", "C", "C", "C", "C", "C", "C", "C", "C", "Si", "Si", "Si", "Si", "Si", "Si", "Si", "Si", "Si", "Co", "Co", "Al", "Al", "Al", "Al", "Al", "Al", "Al", "Al", "Al", "Al", "Co", "Co", "Co", "Co", "Co", "Co", "Co", "Co", "Co", "Co", "Al", "Al", "Al", "Al", "Al", "Al", "Al", "Al", "Al", "Al", "Co", "Co", "Co", "Co", "Co", "Co", "Co", "Co", "Co", "Co", "Al", "Al", "Al", "Al", "Al", "Al", "Al", "Al", "Al", "Al", "Co", "Co", "Co", "Co", "Co", "Co", "Co", "Co", "Co", "Co", "Al", "Al", "Al", "Al", "Al", "Al", "Al", "Al", "Al", "Al"], "cartesian_positions_angstrom": [[-10.912, 0.412, -14.109], [-13.701, 0.412, -14.112], [-10.912, 3.092, -14.11], [-13.702, -2.237, -14.111], [-8.131, 0.416, -14.068], [-8.131, 3.086, -14.066], [-2.637, 3.08, -14.058], [-2.637, 0.421, -14.059], [-5.384, 3.082, -14.03], [-5.384, 0.418, -14.03], [-12.306, 1.752, -12.729], [-9.529, 1.75, -12.666], [-1.238, 4.413, -12.664], [-9.536, -0.911, -12.636], [-1.231, 1.754, -12.635], [-12.306, -0.909, -12.632], [-3.993, 4.413, -12.572], [-6.777, 1.749, -12.574], [-6.771, -0.915, -12.571], [-3.999, 1.75, -12.569], [-10.94, 3.028, -11.174], [-13.673, -2.301, -11.173], [-10.943, 0.485, -11.156], [-13.669, 0.484, -11.157], [-2.533, 0.411, -10.992], [-8.237, 3.075, -10.989], [-2.528, 3.085, -10.981], [-8.238, 0.422, -10.981], [-5.388, 0.414, -10.942], [-5.385, 3.079, -10.945], [-12.306, 1.785, -9.84], [-1.241, 4.418, -9.754], [-9.528, 1.753, -9.754], [-10.093, -0.921, -9.754], [-4.116, 4.407, -9.711], [-6.653, 1.745, -9.71], [-0.676, 1.745, -9.755], [-7.041, -0.924, -9.711], [-3.728, 1.741, -9.712], [-12.307, 1.797, -7.929], [-0.107, 1.764, -7.915], [-10.662, -0.9, -7.915], [-1.498, 4.439, -7.866], [-9.271, 1.774, -7.866], [-3.201, 1.765, -7.851], [-7.567, -0.899, -7.85], [-6.242, 1.767, -7.837], [-4.527, 4.432, -7.837], [-12.307, -0.006, -7.376], [-1.607, 2.672, -7.239], [-9.162, 0.007, -7.239], [-13.84, 2.663, -7.244], [-10.773, 2.663, -7.244], [-7.723, 2.67, -7.21], [-3.046, 0.006, -7.21], [-6.09, 0.007, -7.203], [-4.679, 2.672, -7.203], [-12.307, -0.01, -5.42], [-9.207, 0.002, -5.347], [-10.776, 2.664, -5.352], [-6.129, 0.007, -5.322], [-7.71, 2.67, -5.326], [-3.059, 0.005, -5.326], [-4.64, 2.671, -5.322], [0.007, -0.001, -5.352], [-1.561, 2.666, -5.347], [0.0, 1.777, -4.739], [-10.769, -0.887, -4.739], [-12.307, 1.767, -4.736], [-7.681, -0.885, -4.71], [-9.237, 1.778, -4.714], [-4.605, 4.445, -4.704], [-6.164, 1.781, -4.704], [-1.532, 4.443, -4.714], [-3.088, 1.779, -4.71], [0.0, 1.776, -2.831], [-10.768, -0.888, -2.831], [-12.307, 1.776, -2.831], [-7.692, -0.888, -2.831], [-9.23, 1.776, -2.831], [-4.615, 4.441, -2.831], [-6.153, 1.776, -2.831], [-1.538, 4.441, -2.831], [-3.077, 1.776, -2.831], [-1.538, 0.888, -2.204], [-12.307, -1.776, -2.204], [0.0, 3.553, -2.204], [-9.23, -1.776, -2.204], [-10.768, 0.888, -2.204], [-6.153, 3.553, -2.204], [-7.692, 0.888, -2.204], [-3.077, 3.553, -2.204], [-4.615, 0.888, -2.204], [-1.538, 0.888, -0.317], [-12.307, -1.776, -0.317], [0.0, 3.553, -0.317], [-9.23, -1.776, -0.317], [-10.768, 0.888, -0.317], [-6.153, 3.553, -0.317], [-7.692, 0.888, -0.317], [-3.077, 3.553, -0.317], [-4.615, 0.888, -0.317], [-12.307, 0.0, 0.314], [-9.23, 0.0, 0.314], [-10.768, 2.664, 0.314], [-6.153, 0.0, 0.314], [-7.692, 2.664, 0.314], [-3.077, 0.0, 0.314], [-4.615, 2.664, 0.314], [0.0, 0.0, 0.314], [-1.538, 2.664, 0.314], [-12.307, 0.0, 2.206], [-9.23, 0.0, 2.206], [-10.768, 2.664, 2.206], [-6.153, 0.0, 2.206], [-7.692, 2.664, 2.206], [-3.077, 0.0, 2.206], [-4.615, 2.664, 2.206], [0.0, 0.0, 2.206], [-1.538, 2.664, 2.206], [-1.538, 0.888, 2.831], [-12.307, -1.776, 2.831], [0.0, 3.553, 2.831], [-9.23, -1.776, 2.831], [-10.768, 0.888, 2.831], [-6.153, 3.553, 2.831], [-7.692, 0.888, 2.831], [-3.077, 3.553, 2.831], [-4.615, 0.888, 2.831], [-1.541, 0.883, 4.722], [-12.31, -1.778, 4.716], [-0.002, 3.549, 4.716], [-9.227, -1.778, 4.716], [-10.769, 0.885, 4.713], [-6.151, 3.548, 4.722], [-7.69, 0.885, 4.716], [-3.077, 3.548, 4.724], [-4.615, 0.883, 4.724], [-0.006, 1.774, 5.345], [-10.769, -0.892, 5.335], [-12.309, 1.772, 5.335], [-7.687, -0.89, 5.345], [-9.228, 1.772, 5.335], [-4.613, 4.436, 5.357], [-6.152, 1.77, 5.35], [-1.54, 4.434, 5.351], [-3.079, 1.772, 5.357], [-10.769, -0.897, 7.219], [-9.231, 1.768, 7.217], [-12.307, 1.768, 7.217], [-7.686, -0.894, 7.239], [-0.007, 1.771, 7.238], [-6.158, 1.766, 7.244], [-1.535, 4.43, 7.244], [-3.083, 1.767, 7.25], [-4.61, 4.432, 7.25], [-10.769, 2.654, 7.839], [-13.839, 2.656, 7.849], [-7.699, 2.656, 7.85], [-12.302, -0.01, 7.849], [-9.236, -0.01, 7.85], [-6.14, -0.009, 7.888], [-1.553, 2.655, 7.888], [-4.622, 2.654, 7.89], [-3.071, -0.01, 7.89], [-13.832, 2.64, 9.721], [-7.706, 2.641, 9.721], [-10.769, 2.637, 9.723], [-12.294, -0.025, 9.744], [-9.245, -0.025, 9.746], [-4.635, 2.637, 9.78], [-3.059, -0.028, 9.78], [-6.128, -0.019, 9.811], [-1.566, 2.645, 9.81], [-9.271, 1.737, 10.338], [-12.267, 1.736, 10.336], [-7.695, -0.884, 10.348], [-13.843, -0.884, 10.347], [-6.174, 1.764, 10.411], [-1.52, 4.429, 10.411], [-10.771, -0.949, 10.464], [-4.567, 4.39, 10.485], [-3.127, 1.726, 10.485], [-7.859, 2.747, 11.734], [-13.678, -2.582, 11.732], [-9.429, -1.211, 12.954], [-12.1, -1.211, 12.949], [-3.772, 1.513, 13.001], [-3.922, 4.177, 13.002], [-9.37, 1.482, 13.062], [-12.161, 1.482, 13.059], [-6.601, -1.178, 13.1], [-1.091, 1.487, 13.095], [-6.524, 1.478, 13.105], [-1.169, 4.143, 13.101], [-10.766, 0.145, 14.479], [-7.992, 2.813, 14.496], [-13.542, -2.516, 14.487], [-10.766, 2.816, 14.526], [-5.221, 0.162, 14.531], [-2.471, 2.826, 14.527], [-8.012, 0.142, 14.528], [-13.521, 0.142, 14.52], [-5.181, 2.818, 14.55], [-2.512, 0.154, 14.546], [-9.388, -1.184, 15.989], [-9.385, 1.477, 15.993], [-12.146, -1.184, 15.982], [-12.148, 1.477, 15.986], [-6.619, 1.482, 15.996], [-1.072, 4.147, 15.986], [-6.612, -1.182, 15.996], [-1.078, 1.482, 15.987], [-3.842, 1.486, 16.024], [-3.848, 4.15, 16.024], [-13.534, 0.147, 17.46], [-2.452, 2.815, 17.467], [-5.233, 2.813, 17.476], [-8.0, 2.812, 17.46], [-10.769, 2.81, 17.471], [-13.536, -2.517, 17.441], [-2.454, 0.149, 17.468], [-5.235, 0.151, 17.475], [-8.002, 0.147, 17.477], [-10.769, 0.146, 17.475], [-12.161, -1.187, 18.926], [-1.073, 1.478, 18.924], [-3.837, 1.48, 18.93], [-6.614, 1.48, 18.934], [-9.383, 1.479, 18.935], [-12.162, 1.479, 18.928], [-1.071, 4.145, 18.925], [-3.839, 4.145, 18.929], [-6.612, -1.186, 18.934], [-9.385, -1.187, 18.933], [-13.549, 0.146, 20.395], [-2.456, 2.811, 20.39], [-5.216, 2.811, 20.391], [-7.992, 2.811, 20.401], [-10.778, 2.81, 20.398], [-13.549, -2.518, 20.392], [-2.456, 0.146, 20.39], [-5.216, 0.147, 20.392], [-7.992, 0.146, 20.404], [-10.779, 0.146, 20.402], [-12.179, -1.187, 21.864], [-1.09, 1.477, 21.882], [-3.826, 1.478, 21.877], [-6.588, 1.479, 21.859], [-9.383, 1.479, 21.85], [-12.181, 1.479, 21.86], [-1.09, 4.143, 21.88], [-3.828, 4.143, 21.879], [-6.589, -1.186, 21.863], [-9.384, -1.186, 21.849]]}}, {"contact_face": "(100)", "contact_strains_percent": [-4.7, -5.7], "area_angstrom2": 57.4, "formula": "C56Al32Co35Si63", "electron_barrier_eV": 0.79, "hole_barrier_eV": 2.12, "interface_energy_J_per_m2": 1.56, "rough_electron_barrier_at_the_opposite_face_eV": 0.9, "k_mesh": [6, 4, 1], "largest_force_eV_per_angstrom": 0.052, "relaxation_settled": true, "thickest_mixed_layer_angstrom": 0.0, "contact_atoms": 67, "contact_atoms_over_3.6_angstrom_from_the_semiconductors": 41, "structure_from_the_learned_potential": {"lattice_angstrom": [[0.0, 5.329, 0.0], [-10.768, -2.664, 0.0], [0.194, 2.307, 34.767]], "species": ["Co", "Co", "Co", "Co", "Co", "Co", "Co", "Co", "Al", "Al", "Al", "Al", "Al", "Al", "Al", "Al", "Co", "Co", "Co", "Co", "Co", "Co", "Co", "Co", "Si", "Si", "Si", "Si", "Si", "Si", "Si", "C", "C", "C", "C", "C", "C", "C", "Si", "Si", "Si", "Si", "Si", "Si", "Si", "C", "C", "C", "C", "C", "C", "C", "Si", "Si", "Si", "Si", "Si", "Si", "Si", "C", "C", "C", "C", "C", "C", "C", "Si", "Si", "Si", "Si", "Si", "Si", "Si", "C", "C", "C", "C", "C", "C", "C", "Si", "Si", "Si", "Si", "Si", "Si", "Si", "C", "C", "C", "C", "C", "C", "C", "Si", "Si", "Si", "Si", "Si", "Si", "Si", "C", "C", "C", "C", "C", "C", "C", "Si", "Si", "Si", "Si", "Si", "Si", "Si", "C", "C", "C", "C", "C", "C", "C", "Si", "Si", "Si", "Si", "Si", "Si", "Si", "C", "C", "C", "C", "C", "C", "C", "Si", "Si", "Si", "Si", "Si", "Si", "Si", "Co", "Co", "Co", "Al", "Al", "Al", "Al", "Al", "Al", "Al", "Al", "Co", "Co", "Co", "Co", "Co", "Co", "Co", "Co", "Al", "Al", "Al", "Al", "Al", "Al", "Al", "Al", "Co", "Co", "Co", "Co", "Co", "Co", "Co", "Co", "Al", "Al", "Al", "Al", "Al", "Al", "Al", "Al"], "cartesian_positions_angstrom": [[-0.184, 3.086, -14.159], [-2.892, 3.086, -14.16], [-0.184, 0.44, -14.159], [-2.893, 0.44, -14.16], [-8.259, 0.428, -14.149], [-8.258, 3.098, -14.151], [-5.59, 3.092, -14.153], [-5.592, 0.434, -14.152], [-1.539, 4.426, -12.746], [-9.598, 1.762, -12.699], [-4.251, -0.903, -12.702], [-9.597, -0.899, -12.668], [-4.251, 1.765, -12.67], [-1.54, 1.767, -12.647], [-6.92, -0.901, -12.646], [-6.929, 1.763, -12.646], [-0.19, 0.386, -11.163], [-2.891, 0.385, -11.164], [-0.186, 3.145, -11.142], [-2.893, 3.145, -11.143], [-5.563, 0.422, -10.994], [-8.287, 3.088, -10.993], [-8.277, 0.441, -10.987], [-5.572, 3.106, -10.991], [-1.54, 4.449, -9.825], [-4.268, -0.906, -9.745], [-9.581, 1.759, -9.743], [-10.118, -0.916, -9.726], [-3.726, 1.749, -9.726], [-7.118, -0.912, -9.694], [-6.729, 1.752, -9.695], [-1.539, 4.451, -7.913], [-3.169, 1.76, -7.894], [-10.677, -0.903, -7.893], [-9.281, 1.772, -7.858], [-4.566, -0.892, -7.86], [-6.246, 1.769, -7.84], [-7.599, -0.896, -7.839], [-1.54, 2.649, -7.352], [-4.668, 2.669, -7.225], [-9.178, 0.005, -7.226], [-0.014, -0.001, -7.226], [-3.065, -0.002, -7.226], [-7.736, 2.671, -7.201], [-6.111, 0.008, -7.201], [-9.216, 0.001, -5.342], [-6.136, 0.003, -5.325], [-7.71, 2.668, -5.325], [-3.069, -0.0, -5.344], [-4.631, 2.665, -5.342], [-0.01, -0.001, -5.344], [-1.538, 2.656, -5.411], [-0.003, 1.777, -4.73], [-7.685, -0.885, -4.705], [-9.239, 1.777, -4.707], [-4.607, -0.888, -4.707], [-6.161, 1.779, -4.705], [-1.539, 4.43, -4.726], [-3.074, 1.778, -4.73], [0.0, 1.776, -2.831], [-7.692, -0.888, -2.831], [-9.23, 1.776, -2.831], [-4.615, -0.888, -2.831], [-6.153, 1.776, -2.831], [-1.538, 4.441, -2.831], [-3.077, 1.776, -2.831], [-1.538, 0.888, -2.204], [-9.23, -1.776, -2.204], [0.0, 3.553, -2.204], [-6.153, 3.553, -2.204], [-7.692, 0.888, -2.204], [-3.077, 3.553, -2.204], [-4.615, 0.888, -2.204], [-1.538, 0.888, -0.317], [-9.23, -1.776, -0.317], [0.0, 3.553, -0.317], [-6.153, 3.553, -0.317], [-7.692, 0.888, -0.317], [-3.077, 3.553, -0.317], [-4.615, 0.888, -0.317], [-9.23, 0.0, 0.314], [-6.153, 0.0, 0.314], [-7.692, 2.664, 0.314], [-3.077, 0.0, 0.314], [-4.615, 2.664, 0.314], [0.0, 0.0, 0.314], [-1.538, 2.664, 0.314], [-9.23, 0.0, 2.206], [-6.153, 0.0, 2.206], [-7.692, 2.664, 2.206], [-3.077, 0.0, 2.206], [-4.615, 2.664, 2.206], [0.0, 0.0, 2.206], [-1.538, 2.664, 2.206], [-1.538, 0.888, 2.831], [-9.23, -1.776, 2.831], [0.0, 3.553, 2.831], [-6.153, 3.553, 2.831], [-7.692, 0.888, 2.831], [-3.077, 3.553, 2.831], [-4.615, 0.888, 2.831], [-1.544, 0.892, 4.721], [-9.225, -1.772, 4.721], [-0.0, 3.557, 4.717], [-6.15, 3.55, 4.731], [-7.687, 0.889, 4.726], [-3.081, 3.554, 4.726], [-4.618, 0.886, 4.731], [-0.0, 1.779, 5.326], [-7.684, -0.886, 5.347], [-9.226, 1.778, 5.332], [-4.618, -0.889, 5.358], [-6.152, 1.775, 5.358], [-1.542, 4.443, 5.332], [-3.085, 1.778, 5.347], [-10.769, -0.885, 7.214], [-9.228, 1.778, 7.223], [-1.54, 4.442, 7.223], [-7.68, -0.886, 7.249], [-3.089, 1.778, 7.25], [-4.614, -0.886, 7.27], [-6.155, 1.778, 7.27], [-10.768, 2.669, 7.814], [-1.541, 2.661, 7.834], [-9.228, -0.004, 7.834], [-7.698, 2.668, 7.863], [-3.071, 0.003, 7.864], [-6.146, 0.005, 7.905], [-4.623, 2.67, 7.906], [-0.004, 5.305, 9.687], [-1.538, 2.636, 9.737], [-9.236, -0.028, 9.737], [-7.706, 2.653, 9.746], [-3.073, -0.012, 9.747], [-6.143, 0.003, 9.845], [-4.632, 2.667, 9.848], [-1.506, 4.38, 10.307], [-9.268, 1.715, 10.307], [-10.77, -0.895, 10.35], [-3.072, 1.784, 10.402], [-7.701, -0.88, 10.402], [-6.193, 1.784, 10.474], [-4.583, -0.881, 10.476], [-10.769, -2.598, 11.759], [-7.97, 2.733, 11.792], [-2.797, 0.07, 11.793], [-9.41, -1.232, 13.165], [-1.36, 1.433, 13.166], [-9.402, 1.368, 13.169], [-1.368, 4.032, 13.17], [-6.688, 1.386, 13.182], [-4.078, 4.051, 13.184], [-6.711, -1.236, 13.197], [-4.055, 1.427, 13.2], [-10.769, -2.594, 14.608], [-8.055, 2.736, 14.616], [-2.712, 0.071, 14.622], [-10.769, 0.07, 14.649], [-5.362, 2.742, 14.669], [-5.404, 0.077, 14.67], [-8.082, 0.075, 14.672], [-2.685, 2.739, 14.676], [-1.343, 4.073, 16.144], [-4.035, 4.074, 16.161], [-6.732, -1.26, 16.157], [-9.425, -1.262, 16.136], [-1.344, 1.402, 16.142], [-4.035, 1.405, 16.161], [-6.732, 1.41, 16.156], [-9.426, 1.409, 16.138], [-2.687, 0.075, 17.634], [-5.384, 0.075, 17.642], [-8.08, 0.074, 17.636], [-10.766, 0.072, 17.643], [-2.688, 2.738, 17.648], [-5.386, 2.739, 17.642], [-8.081, 2.739, 17.622], [-10.766, -2.59, 17.628], [-1.343, 4.071, 19.118], [-4.044, 4.071, 19.119], [-6.735, -1.259, 19.115], [-9.418, -1.259, 19.121], [-1.343, 1.406, 19.124], [-4.042, 1.406, 19.125], [-6.733, 1.407, 19.115], [-9.415, 1.407, 19.116]]}, "structure_relaxed_in_r2scan": {"lattice_angstrom": [[0.0, 5.329, 0.0], [-10.768, -2.664, 0.0], [0.195, 2.327, 34.858]], "species": ["Co", "Co", "Co", "Co", "Co", "Co", "Co", "Co", "Al", "Al", "Al", "Al", "Al", "Al", "Al", "Al", "Co", "Co", "Co", "Co", "Co", "Co", "Co", "Co", "Si", "Si", "Si", "Si", "Si", "Si", "Si", "C", "C", "C", "C", "C", "C", "C", "Si", "Si", "Si", "Si", "Si", "Si", "Si", "C", "C", "C", "C", "C", "C", "C", "Si", "Si", "Si", "Si", "Si", "Si", "Si", "C", "C", "C", "C", "C", "C", "C", "Si", "Si", "Si", "Si", "Si", "Si", "Si", "C", "C", "C", "C", "C", "C", "C", "Si", "Si", "Si", "Si", "Si", "Si", "Si", "C", "C", "C", "C", "C", "C", "C", "Si", "Si", "Si", "Si", "Si", "Si", "Si", "C", "C", "C", "C", "C", "C", "C", "Si", "Si", "Si", "Si", "Si", "Si", "Si", "C", "C", "C", "C", "C", "C", "C", "Si", "Si", "Si", "Si", "Si", "Si", "Si", "C", "C", "C", "C", "C", "C", "C", "Si", "Si", "Si", "Si", "Si", "Si", "Si", "Co", "Co", "Co", "Al", "Al", "Al", "Al", "Al", "Al", "Al", "Al", "Co", "Co", "Co", "Co", "Co", "Co", "Co", "Co", "Al", "Al", "Al", "Al", "Al", "Al", "Al", "Al", "Co", "Co", "Co", "Co", "Co", "Co", "Co", "Co", "Al", "Al", "Al", "Al", "Al", "Al", "Al", "Al"], "cartesian_positions_angstrom": [[-0.18, 3.078, -14.158], [-2.898, 3.078, -14.162], [-0.18, 0.432, -14.163], [-2.898, 0.432, -14.167], [-8.252, 0.419, -14.156], [-8.251, 3.089, -14.165], [-5.596, 3.084, -14.175], [-5.596, 0.425, -14.172], [-1.539, 4.419, -12.76], [-9.588, 1.752, -12.701], [-4.261, -0.913, -12.705], [-9.595, -0.908, -12.674], [-4.255, 1.758, -12.677], [-1.539, 1.759, -12.662], [-6.92, -0.911, -12.645], [-6.921, 1.752, -12.645], [-0.193, 0.367, -11.164], [-2.886, 0.368, -11.168], [-0.196, 3.15, -11.141], [-2.882, 3.151, -11.145], [-5.555, 0.413, -10.973], [-8.291, 3.078, -10.979], [-8.291, 0.422, -10.971], [-5.553, 3.088, -10.964], [-1.54, 4.453, -9.824], [-4.283, -0.91, -9.736], [-9.562, 1.754, -9.739], [-10.099, -0.92, -9.75], [-3.752, 1.745, -9.754], [-7.121, -0.921, -9.692], [-6.724, 1.744, -9.691], [-1.539, 4.462, -7.915], [-3.176, 1.766, -7.91], [-10.67, -0.899, -7.908], [-9.28, 1.775, -7.853], [-4.564, -0.889, -7.851], [-6.252, 1.769, -7.832], [-7.594, -0.896, -7.833], [-1.539, 2.658, -7.369], [-4.667, 2.673, -7.226], [-9.179, 0.008, -7.226], [-0.01, 0.003, -7.233], [-3.067, 0.004, -7.232], [-7.732, 2.673, -7.196], [-6.113, 0.008, -7.196], [-9.212, 0.003, -5.338], [-6.135, 0.005, -5.317], [-7.711, 2.669, -5.317], [-3.068, 0.002, -5.343], [-4.632, 2.668, -5.338], [-0.009, 0.003, -5.343], [-1.539, 2.656, -5.414], [-0.003, 1.78, -4.734], [-7.685, -0.884, -4.706], [-9.24, 1.779, -4.709], [-4.606, -0.885, -4.71], [-6.16, 1.781, -4.706], [-1.538, 4.432, -4.732], [-3.074, 1.779, -4.733], [0.0, 1.776, -2.831], [-7.692, -0.888, -2.831], [-9.23, 1.776, -2.831], [-4.615, -0.888, -2.831], [-6.153, 1.776, -2.831], [-1.538, 4.441, -2.831], [-3.077, 1.776, -2.831], [-1.538, 0.888, -2.204], [-9.23, -1.776, -2.204], [0.0, 3.553, -2.204], [-6.153, 3.553, -2.204], [-7.692, 0.888, -2.204], [-3.077, 3.553, -2.204], [-4.615, 0.888, -2.204], [-1.538, 0.888, -0.317], [-9.23, -1.776, -0.317], [0.0, 3.553, -0.317], [-6.153, 3.553, -0.317], [-7.692, 0.888, -0.317], [-3.077, 3.553, -0.317], [-4.615, 0.888, -0.317], [-9.23, 0.0, 0.314], [-6.153, 0.0, 0.314], [-7.692, 2.664, 0.314], [-3.077, 0.0, 0.314], [-4.615, 2.664, 0.314], [0.0, 0.0, 0.314], [-1.538, 2.664, 0.314], [-9.23, 0.0, 2.206], [-6.153, 0.0, 2.206], [-7.692, 2.664, 2.206], [-3.077, 0.0, 2.206], [-4.615, 2.664, 2.206], [0.0, 0.0, 2.206], [-1.538, 2.664, 2.206], [-1.538, 0.888, 2.831], [-9.23, -1.776, 2.831], [0.0, 3.553, 2.831], [-6.153, 3.553, 2.831], [-7.692, 0.888, 2.831], [-3.077, 3.553, 2.831], [-4.615, 0.888, 2.831], [-1.543, 0.888, 4.718], [-9.226, -1.776, 4.718], [-0.0, 3.553, 4.712], [-6.152, 3.548, 4.725], [-7.688, 0.886, 4.72], [-3.081, 3.55, 4.719], [-4.618, 0.883, 4.725], [-0.0, 1.776, 5.331], [-7.685, -0.889, 5.348], [-9.228, 1.774, 5.333], [-4.617, -0.893, 5.356], [-6.152, 1.772, 5.357], [-1.541, 4.438, 5.333], [-3.084, 1.776, 5.348], [-10.769, -0.892, 7.216], [-9.229, 1.771, 7.215], [-1.54, 4.436, 7.214], [-7.681, -0.891, 7.243], [-3.088, 1.774, 7.242], [-4.614, -0.892, 7.256], [-6.156, 1.772, 7.257], [-10.769, 2.658, 7.823], [-1.542, 2.657, 7.842], [-9.227, -0.008, 7.842], [-7.7, 2.66, 7.862], [-3.07, -0.004, 7.862], [-6.143, -0.0, 7.905], [-4.626, 2.664, 7.905], [0.0, 5.299, 9.684], [-1.541, 2.633, 9.739], [-9.227, -0.032, 9.74], [-7.701, 2.644, 9.73], [-3.068, -0.019, 9.727], [-6.132, -0.003, 9.833], [-4.636, 2.662, 9.833], [-1.504, 4.379, 10.321], [-9.265, 1.713, 10.322], [-10.769, -0.902, 10.363], [-3.084, 1.774, 10.398], [-7.685, -0.892, 10.397], [-6.195, 1.775, 10.474], [-4.572, -0.889, 10.474], [-10.768, -2.603, 11.762], [-7.933, 2.726, 11.771], [-2.837, 0.062, 11.767], [-9.413, -1.24, 13.167], [-1.358, 1.424, 13.166], [-9.4, 1.399, 13.183], [-1.372, 4.065, 13.183], [-6.68, 1.421, 13.21], [-4.083, 4.085, 13.21], [-6.732, -1.227, 13.219], [-4.03, 1.438, 13.221], [-10.771, -2.584, 14.633], [-8.063, 2.748, 14.646], [-2.703, 0.083, 14.655], [-10.772, 0.082, 14.663], [-5.355, 2.758, 14.688], [-5.405, 0.094, 14.69], [-8.092, 0.089, 14.685], [-2.674, 2.754, 14.692], [-1.341, 4.088, 16.187], [-4.028, 4.09, 16.194], [-6.736, -1.249, 16.181], [-9.43, -1.254, 16.167], [-1.341, 1.411, 16.18], [-4.026, 1.416, 16.191], [-6.734, 1.426, 16.183], [-9.431, 1.424, 16.172], [-2.686, 0.087, 17.696], [-5.386, 0.088, 17.667], [-8.083, 0.085, 17.665], [-10.764, 0.083, 17.691], [-2.686, 2.75, 17.698], [-5.383, 2.751, 17.667], [-8.082, 2.751, 17.661], [-10.764, -2.578, 17.686], [-1.34, 4.085, 19.191], [-4.049, 4.084, 19.178], [-6.736, -1.25, 19.167], [-9.411, -1.25, 19.187], [-1.34, 1.415, 19.193], [-4.047, 1.416, 19.183], [-6.734, 1.421, 19.167], [-9.409, 1.42, 19.182]]}}, {"contact_face": "(110)", "contact_strains_percent": [2.7, -5.7], "area_angstrom2": 65.6, "formula": "C72Al40Co43Si80", "electron_barrier_eV": 1.55, "hole_barrier_eV": 1.36, "interface_energy_J_per_m2": 1.87, "rough_electron_barrier_at_the_opposite_face_eV": 1.11, "k_mesh": [6, 2, 1], "largest_force_eV_per_angstrom": 0.114, "relaxation_settled": true, "thickest_mixed_layer_angstrom": 1.9, "contact_atoms": 83, "contact_atoms_over_3.6_angstrom_from_the_semiconductors": 52, "structure_from_the_learned_potential": {"lattice_angstrom": [[0.0, 5.329, 0.0], [-12.307, 0.0, 0.0], [-5.037, 2.281, 38.899]], "species": ["Al", "Al", "Al", "Al", "Al", "Al", "Co", "Co", "Co", "Co", "Co", "Co", "Al", "Al", "Si", "Al", "Al", "Al", "Co", "Co", "Co", "Co", "Co", "Co", "Co", "Si", "Si", "Si", "Si", "Si", "Si", "C", "C", "C", "C", "C", "C", "C", "C", "Si", "Si", "Si", "Si", "Si", "Si", "Si", "Si", "C", "C", "C", "C", "C", "C", "C", "C", "Si", "Si", "Si", "Si", "Si", "Si", "Si", "Si", "C", "C", "C", "C", "C", "C", "C", "C", "Si", "Si", "Si", "Si", "Si", "Si", "Si", "Si", "C", "C", "C", "C", "C", "C", "C", "C", "Si", "Si", "Si", "Si", "Si", "Si", "Si", "Si", "C", "C", "C", "C", "C", "C", "C", "C", "Si", "Si", "Si", "Si", "Si", "Si", "Si", "Si", "C", "C", "C", "C", "C", "C", "C", "C", "Si", "Si", "Si", "Si", "Si", "Si", "Si", "Si", "C", "C", "C", "C", "C", "C", "C", "C", "Si", "Si", "Si", "Si", "Si", "Si", "Si", "Si", "C", "C", "C", "C", "C", "C", "C", "C", "Si", "Si", "Si", "Si", "Si", "Si", "Si", "Si", "C", "C", "C", "C", "C", "C", "C", "C", "Si", "Si", "Si", "Si", "Si", "Si", "Si", "Si", "Co", "Co", "Al", "Al", "Al", "Al", "Co", "Al", "Co", "Co", "Co", "Si", "Co", "Co", "Co", "Co", "Co", "Co", "Al", "Al", "Al", "Al", "Al", "Al", "Al", "Al", "Al", "Al", "Al", "Al", "Co", "Co", "Co", "Co", "Co", "Co", "Al", "Al", "Al", "Al", "Al", "Al", "Co", "Co", "Co", "Co", "Co", "Co", "Al", "Al", "Al", "Al", "Al", "Al", "Co", "Co", "Co", "Co", "Co", "Co"], "cartesian_positions_angstrom": [[-8.206, 0.709, -16.102], [-4.098, 0.711, -16.093], [-4.099, 3.366, -16.091], [-8.222, 3.365, -16.083], [-0.028, 0.718, -16.043], [-0.015, 3.387, -16.018], [-6.157, 4.691, -16.184], [-6.155, 2.017, -16.179], [-2.049, 2.052, -16.043], [-2.063, 4.712, -16.035], [-10.278, 2.045, -16.021], [-10.267, 4.717, -16.016], [-6.186, 3.286, -14.265], [-6.171, 0.658, -14.23], [-10.252, 0.721, -14.162], [-2.022, 3.387, -14.029], [-2.055, 0.72, -14.015], [-10.273, 3.389, -13.995], [-4.079, 4.706, -13.984], [-8.302, 4.734, -13.957], [-4.06, 2.034, -13.903], [-8.336, 2.0, -13.873], [-12.25, 2.032, -13.84], [-12.24, 4.792, -13.807], [-6.15, 4.294, -12.277], [-4.661, 0.734, -12.207], [-0.005, 3.409, -12.174], [-7.632, 0.728, -12.184], [-3.94, 3.445, -12.17], [-8.348, 3.441, -12.151], [-12.284, 0.78, -11.944], [-1.409, 0.869, -10.452], [-10.894, 0.869, -10.446], [-3.131, 3.544, -10.44], [-9.176, 3.544, -10.433], [-0.004, 3.507, -10.342], [-4.58, 0.898, -10.35], [-7.727, 0.898, -10.336], [-6.157, 3.595, -10.341], [-3.004, 1.763, -9.839], [-9.304, 1.764, -9.834], [-1.562, 4.444, -9.823], [-10.748, 4.442, -9.819], [-6.153, 1.82, -9.766], [-4.639, 4.449, -9.701], [-7.671, 4.449, -9.69], [-12.308, 1.767, -9.624], [-3.048, 1.772, -7.918], [-1.549, 4.435, -7.911], [-10.761, 4.434, -7.909], [-9.261, 1.771, -7.913], [-6.154, 1.778, -7.876], [-4.608, 4.446, -7.838], [-7.701, 4.446, -7.831], [-0.002, 1.779, -7.795], [-4.603, 2.657, -7.249], [-7.706, 2.656, -7.246], [-12.309, 5.311, -7.243], [-3.068, 0.006, -7.242], [-9.243, 0.006, -7.238], [-1.549, 2.672, -7.226], [-10.761, 2.672, -7.224], [-6.154, 0.004, -7.219], [-9.238, 0.004, -5.346], [-10.765, 2.668, -5.339], [-6.154, 5.329, -5.336], [-7.698, 2.658, -5.351], [-3.072, 5.333, -5.348], [-4.611, 2.659, -5.353], [-0.001, -0.009, -5.351], [-1.545, 2.669, -5.34], [-10.769, 4.441, -4.714], [-0.001, 1.775, -4.723], [-7.696, 4.439, -4.722], [-9.231, 1.776, -4.714], [-4.612, 4.439, -4.723], [-6.154, 1.777, -4.72], [-1.539, 4.442, -4.715], [-3.077, 1.776, -4.715], [-10.768, 4.441, -2.831], [0.0, 1.776, -2.831], [-7.692, 4.441, -2.831], [-9.23, 1.776, -2.831], [-4.615, 4.441, -2.831], [-6.153, 1.776, -2.831], [-1.538, 4.441, -2.831], [-3.077, 1.776, -2.831], [0.0, 3.553, -2.204], [-1.538, 0.888, -2.204], [-9.23, 3.553, -2.204], [-10.768, 0.888, -2.204], [-6.153, 3.553, -2.204], [-7.692, 0.888, -2.204], [-3.077, 3.553, -2.204], [-4.615, 0.888, -2.204], [0.0, 3.553, -0.317], [-1.538, 0.888, -0.317], [-9.23, 3.553, -0.317], [-10.768, 0.888, -0.317], [-6.153, 3.553, -0.317], [-7.692, 0.888, -0.317], [-3.077, 3.553, -0.317], [-4.615, 0.888, -0.317], [-9.23, 0.0, 0.314], [-10.768, 2.664, 0.314], [-6.153, 5.329, 0.314], [-7.692, 2.664, 0.314], [-3.077, 5.329, 0.314], [-4.615, 2.664, 0.314], [0.0, 0.0, 0.314], [-1.538, 2.664, 0.314], [-9.23, 0.0, 2.206], [-10.768, 2.664, 2.206], [-6.153, 5.329, 2.206], [-7.692, 2.664, 2.206], [-3.077, 5.329, 2.206], [-4.615, 2.664, 2.206], [0.0, 0.0, 2.206], [-1.538, 2.664, 2.206], [0.0, 3.553, 2.831], [-1.538, 0.888, 2.831], [-9.23, 3.553, 2.831], [-10.768, 0.888, 2.831], [-6.153, 3.553, 2.831], [-7.692, 0.888, 2.831], [-3.077, 3.553, 2.831], [-4.615, 0.888, 2.831], [-0.003, 3.553, 4.719], [-1.538, 0.888, 4.718], [-9.23, 3.556, 4.713], [-10.768, 0.89, 4.719], [-6.15, 3.553, 4.718], [-7.692, 0.89, 4.718], [-3.076, 3.552, 4.723], [-4.615, 0.889, 4.718], [-10.771, 4.439, 5.345], [0.001, 1.777, 5.35], [-7.688, 4.439, 5.345], [-9.23, 1.784, 5.345], [-4.613, 4.445, 5.353], [-6.154, 1.776, 5.349], [-1.54, 4.444, 5.354], [-3.076, 1.772, 5.352], [-7.688, 4.436, 7.227], [-10.769, 4.435, 7.228], [-9.23, 1.79, 7.228], [-6.154, 1.774, 7.235], [-12.306, 1.776, 7.237], [-3.077, 1.769, 7.24], [-4.613, 4.45, 7.244], [-1.54, 4.447, 7.245], [-9.228, 0.011, 7.826], [-4.614, 2.671, 7.852], [-1.541, 2.669, 7.86], [-12.299, 5.328, 7.872], [-6.161, 5.327, 7.877], [-7.687, 2.661, 7.881], [-10.772, 2.659, 7.883], [-3.076, 5.324, 7.904], [-9.229, 0.024, 9.68], [-4.608, 2.681, 9.726], [-1.557, 2.673, 9.739], [-12.277, 5.319, 9.765], [-6.186, 5.316, 9.775], [-7.673, 2.646, 9.789], [-10.787, 2.643, 9.797], [-3.076, 5.312, 9.837], [-10.695, 4.437, 10.354], [-3.092, 1.793, 10.359], [-7.772, 4.432, 10.376], [-6.087, 1.761, 10.417], [-0.068, 1.758, 10.436], [-1.478, 4.426, 10.492], [-4.669, 4.429, 10.504], [-9.223, 1.76, 10.499], [-9.152, 4.349, 12.561], [-5.024, 1.684, 12.64], [-3.01, 0.303, 12.682], [-11.206, 2.985, 12.686], [-7.109, 2.99, 12.712], [-7.061, 0.33, 12.733], [-0.973, 1.676, 12.675], [-11.252, 0.329, 12.73], [-1.074, 4.289, 12.756], [-4.953, 4.293, 12.774], [-9.164, 1.655, 12.763], [-3.005, 2.994, 12.847], [-3.002, 1.662, 14.742], [-11.224, 4.318, 14.744], [-7.086, 4.323, 14.767], [-7.12, 1.659, 14.777], [-3.007, 4.309, 14.776], [-11.194, 1.659, 14.759], [-9.155, 3.011, 14.69], [-5.054, 0.336, 14.725], [-0.955, 0.329, 14.716], [-9.155, 0.311, 14.707], [-5.07, 2.976, 14.761], [-0.939, 2.976, 14.75], [-7.102, 0.325, 16.772], [-3.004, 0.324, 16.777], [-11.204, 0.323, 16.74], [-7.102, 2.99, 16.775], [-3.004, 2.987, 16.777], [-11.204, 2.988, 16.745], [-5.048, 4.324, 16.786], [-0.956, 4.322, 16.761], [-9.152, 4.32, 16.74], [-5.05, 1.654, 16.779], [-0.954, 1.652, 16.758], [-9.152, 1.658, 16.751], [-5.05, 0.326, 18.807], [-0.953, 0.322, 18.772], [-9.147, 0.323, 18.761], [-5.05, 2.99, 18.806], [-0.953, 2.987, 18.771], [-9.147, 2.988, 18.762], [-3.002, 4.321, 18.801], [-11.203, 4.319, 18.743], [-7.097, 4.322, 18.794], [-3.002, 1.657, 18.8], [-11.203, 1.652, 18.743], [-7.097, 1.657, 18.796], [-2.998, 0.327, 20.822], [-11.199, 0.317, 20.74], [-7.099, 0.327, 20.82], [-2.999, 2.991, 20.826], [-11.199, 2.981, 20.733], [-7.099, 2.992, 20.819], [-0.95, 4.319, 20.787], [-9.143, 4.318, 20.776], [-5.046, 4.327, 20.836], [-0.949, 1.652, 20.784], [-9.146, 1.654, 20.775], [-5.048, 1.659, 20.84]]}, "structure_relaxed_in_r2scan": {"lattice_angstrom": [[0.0, 5.329, 0.0], [-12.307, 0.0, 0.0], [-5.06, 2.274, 38.908]], "species": ["Al", "Al", "Al", "Al", "Al", "Al", "Co", "Co", "Co", "Co", "Co", "Co", "Al", "Al", "Si", "Al", "Al", "Al", "Co", "Co", "Co", "Co", "Co", "Co", "Co", "Si", "Si", "Si", "Si", "Si", "Si", "C", "C", "C", "C", "C", "C", "C", "C", "Si", "Si", "Si", "Si", "Si", "Si", "Si", "Si", "C", "C", "C", "C", "C", "C", "C", "C", "Si", "Si", "Si", "Si", "Si", "Si", "Si", "Si", "C", "C", "C", "C", "C", "C", "C", "C", "Si", "Si", "Si", "Si", "Si", "Si", "Si", "Si", "C", "C", "C", "C", "C", "C", "C", "C", "Si", "Si", "Si", "Si", "Si", "Si", "Si", "Si", "C", "C", "C", "C", "C", "C", "C", "C", "Si", "Si", "Si", "Si", "Si", "Si", "Si", "Si", "C", "C", "C", "C", "C", "C", "C", "C", "Si", "Si", "Si", "Si", "Si", "Si", "Si", "Si", "C", "C", "C", "C", "C", "C", "C", "C", "Si", "Si", "Si", "Si", "Si", "Si", "Si", "Si", "C", "C", "C", "C", "C", "C", "C", "C", "Si", "Si", "Si", "Si", "Si", "Si", "Si", "Si", "C", "C", "C", "C", "C", "C", "C", "C", "Si", "Si", "Si", "Si", "Si", "Si", "Si", "Si", "Co", "Co", "Al", "Al", "Al", "Al", "Co", "Al", "Co", "Co", "Co", "Si", "Co", "Co", "Co", "Co", "Co", "Co", "Al", "Al", "Al", "Al", "Al", "Al", "Al", "Al", "Al", "Al", "Al", "Al", "Co", "Co", "Co", "Co", "Co", "Co", "Al", "Al", "Al", "Al", "Al", "Al", "Co", "Co", "Co", "Co", "Co", "Co", "Al", "Al", "Al", "Al", "Al", "Al", "Co", "Co", "Co", "Co", "Co", "Co"], "cartesian_positions_angstrom": [[-8.198, 0.714, -16.104], [-4.087, 0.713, -16.099], [-4.09, 3.368, -16.093], [-8.21, 3.366, -16.078], [-0.017, 0.719, -16.025], [-0.005, 3.39, -16.011], [-6.146, 4.696, -16.18], [-6.14, 2.018, -16.18], [-2.042, 2.054, -16.048], [-2.055, 4.714, -16.05], [-10.268, 2.047, -16.028], [-10.254, 4.721, -16.031], [-6.187, 3.292, -14.255], [-6.174, 0.665, -14.228], [-10.257, 0.722, -14.158], [-2.007, 3.395, -14.036], [-2.054, 0.722, -14.013], [-10.289, 3.398, -13.998], [-4.09, 4.714, -13.994], [-8.297, 4.738, -13.961], [-4.054, 2.045, -13.904], [-8.361, 2.007, -13.854], [-12.253, 2.025, -13.828], [-12.231, 4.816, -13.76], [-6.16, 4.26, -12.239], [-4.692, 0.741, -12.217], [-0.014, 3.404, -12.166], [-7.607, 0.736, -12.188], [-3.905, 3.465, -12.182], [-8.389, 3.458, -12.156], [-12.274, 0.79, -11.924], [-1.411, 0.872, -10.446], [-10.895, 0.874, -10.436], [-3.125, 3.549, -10.444], [-9.186, 3.549, -10.43], [-0.006, 3.503, -10.327], [-4.584, 0.89, -10.357], [-7.726, 0.89, -10.338], [-6.158, 3.583, -10.319], [-3.009, 1.764, -9.843], [-9.299, 1.765, -9.832], [-1.557, 4.445, -9.816], [-10.757, 4.443, -9.812], [-6.153, 1.809, -9.763], [-4.64, 4.439, -9.712], [-7.671, 4.438, -9.699], [-12.312, 1.764, -9.614], [-3.052, 1.772, -7.918], [-1.552, 4.433, -7.904], [-10.761, 4.432, -7.901], [-9.258, 1.771, -7.91], [-6.153, 1.773, -7.872], [-4.608, 4.447, -7.841], [-7.702, 4.446, -7.832], [-0.003, 1.778, -7.786], [-4.604, 2.658, -7.253], [-7.704, 2.657, -7.25], [-12.309, 5.308, -7.241], [-3.07, 0.007, -7.244], [-9.241, 0.005, -7.24], [-1.552, 2.67, -7.226], [-10.76, 2.669, -7.223], [-6.154, 0.0, -7.223], [-9.236, 0.004, -5.346], [-10.763, 2.669, -5.337], [-6.154, 5.328, -5.338], [-7.695, 2.658, -5.353], [-3.072, 5.335, -5.348], [-4.613, 2.659, -5.354], [-0.001, -0.011, -5.348], [-1.546, 2.669, -5.338], [-10.767, 4.442, -4.713], [-0.001, 1.775, -4.722], [-7.695, 4.439, -4.722], [-9.229, 1.776, -4.714], [-4.612, 4.439, -4.722], [-6.154, 1.774, -4.72], [-1.542, 4.442, -4.714], [-3.08, 1.777, -4.715], [-10.768, 4.441, -2.831], [0.0, 1.776, -2.831], [-7.692, 4.441, -2.831], [-9.23, 1.776, -2.831], [-4.615, 4.441, -2.831], [-6.153, 1.776, -2.831], [-1.538, 4.441, -2.831], [-3.077, 1.776, -2.831], [0.0, 3.553, -2.204], [-1.538, 0.888, -2.204], [-9.23, 3.553, -2.204], [-10.768, 0.888, -2.204], [-6.153, 3.553, -2.204], [-7.692, 0.888, -2.204], [-3.077, 3.553, -2.204], [-4.615, 0.888, -2.204], [0.0, 3.553, -0.317], [-1.538, 0.888, -0.317], [-9.23, 3.553, -0.317], [-10.768, 0.888, -0.317], [-6.153, 3.553, -0.317], [-7.692, 0.888, -0.317], [-3.077, 3.553, -0.317], [-4.615, 0.888, -0.317], [-9.23, 0.0, 0.314], [-10.768, 2.664, 0.314], [-6.153, 5.329, 0.314], [-7.692, 2.664, 0.314], [-3.077, 5.329, 0.314], [-4.615, 2.664, 0.314], [0.0, 0.0, 0.314], [-1.538, 2.664, 0.314], [-9.23, 0.0, 2.206], [-10.768, 2.664, 2.206], [-6.153, 5.329, 2.206], [-7.692, 2.664, 2.206], [-3.077, 5.329, 2.206], [-4.615, 2.664, 2.206], [0.0, 0.0, 2.206], [-1.538, 2.664, 2.206], [0.0, 3.553, 2.831], [-1.538, 0.888, 2.831], [-9.23, 3.553, 2.831], [-10.768, 0.888, 2.831], [-6.153, 3.553, 2.831], [-7.692, 0.888, 2.831], [-3.077, 3.553, 2.831], [-4.615, 0.888, 2.831], [-0.002, 3.556, 4.717], [-1.537, 0.891, 4.717], [-9.228, 3.557, 4.711], [-10.766, 0.891, 4.719], [-6.148, 3.555, 4.718], [-7.691, 0.891, 4.719], [-3.075, 3.554, 4.724], [-4.613, 0.891, 4.716], [-10.768, 4.44, 5.344], [0.002, 1.78, 5.348], [-7.688, 4.44, 5.344], [-9.228, 1.787, 5.347], [-4.612, 4.448, 5.353], [-6.152, 1.778, 5.348], [-1.538, 4.448, 5.353], [-3.075, 1.774, 5.351], [-7.687, 4.439, 7.225], [-10.766, 4.438, 7.226], [-9.226, 1.794, 7.235], [-6.148, 1.778, 7.234], [-12.306, 1.781, 7.235], [-3.074, 1.774, 7.238], [-4.613, 4.454, 7.246], [-1.534, 4.452, 7.245], [-9.225, 0.012, 7.826], [-4.61, 2.675, 7.854], [-1.538, 2.674, 7.858], [-12.291, 5.335, 7.87], [-6.163, 5.333, 7.876], [-7.678, 2.665, 7.882], [-10.773, 2.664, 7.884], [-3.072, 5.329, 7.902], [-9.224, 0.026, 9.679], [-4.596, 2.682, 9.729], [-1.552, 2.678, 9.738], [-12.268, 5.328, 9.77], [-6.182, 5.326, 9.782], [-7.665, 2.652, 9.797], [-10.78, 2.649, 9.801], [-3.07, 5.313, 9.831], [-10.684, 4.441, 10.362], [-3.081, 1.794, 10.361], [-7.771, 4.439, 10.38], [-6.075, 1.768, 10.427], [-0.064, 1.766, 10.437], [-1.474, 4.428, 10.487], [-4.662, 4.427, 10.497], [-9.218, 1.755, 10.498], [-9.159, 4.336, 12.597], [-5.028, 1.672, 12.664], [-3.013, 0.293, 12.653], [-11.215, 2.975, 12.668], [-7.112, 2.978, 12.691], [-7.072, 0.323, 12.717], [-0.995, 1.671, 12.67], [-11.255, 0.324, 12.715], [-1.064, 4.279, 12.741], [-4.966, 4.282, 12.759], [-9.166, 1.644, 12.75], [-3.014, 2.992, 12.842], [-3.009, 1.651, 14.718], [-11.223, 4.31, 14.725], [-7.098, 4.314, 14.748], [-7.114, 1.654, 14.764], [-3.012, 4.31, 14.771], [-11.206, 1.654, 14.748], [-9.159, 2.995, 14.675], [-5.06, 0.323, 14.709], [-0.958, 0.321, 14.694], [-9.16, 0.309, 14.692], [-5.07, 2.972, 14.743], [-0.948, 2.972, 14.728], [-7.106, 0.32, 16.76], [-3.008, 0.318, 16.768], [-11.208, 0.319, 16.728], [-7.105, 2.984, 16.764], [-3.008, 2.982, 16.764], [-11.208, 2.982, 16.734], [-5.056, 4.318, 16.774], [-0.956, 4.317, 16.748], [-9.156, 4.314, 16.725], [-5.053, 1.649, 16.769], [-0.962, 1.647, 16.743], [-9.154, 1.653, 16.738], [-5.055, 0.32, 18.807], [-0.955, 0.318, 18.767], [-9.151, 0.32, 18.755], [-5.055, 2.987, 18.806], [-0.955, 2.983, 18.767], [-9.152, 2.982, 18.756], [-3.006, 4.316, 18.795], [-11.205, 4.316, 18.734], [-7.103, 4.318, 18.785], [-3.007, 1.653, 18.791], [-11.209, 1.648, 18.735], [-7.099, 1.653, 18.788], [-3.005, 0.322, 20.824], [-11.203, 0.314, 20.745], [-7.105, 0.323, 20.822], [-3.004, 2.988, 20.828], [-11.204, 2.978, 20.736], [-7.105, 2.988, 20.821], [-0.955, 4.316, 20.784], [-9.148, 4.316, 20.768], [-5.053, 4.322, 20.844], [-0.953, 1.648, 20.782], [-9.154, 1.65, 20.768], [-5.053, 1.657, 20.848]]}}], "notes_on_the_results": {"notes": ["in 1 of its 3 cells the two crystals have mixed, so the interface isn't abrupt: the barrier there is that of the mixed layer found, and not of the contact's own crystal and face, and the interface energy includes the heat of that reaction, as far as this thin cell and short search let it go", "the search could add or remove atoms at the chemical potentials given, as if from a reservoir, and the interface energy includes what that gained; had the two crystals been their only source, with pure elements left over, the same cells would give 2.19 J/m², or less if those elements reacted in turn"]}, "run_times": ["structure search with the learned potential PET-MAD, 6 runs (100 to 255 atoms): 538 to 1,686 s each on 16 vCPUs (AMD EPYC).", "r²SCAN relaxation in our DFT code, 3 runs (186 to 255 atoms): 271 to 875 s each on 16 vCPUs (AMD EPYC, Intel Xeon).", "r²SCAN single point in our DFT code (255 atoms): 1,938 s on 16 vCPUs (AMD EPYC).", "r²SCAN single point in our DFT code, 2 runs (186 to 235 atoms): 186 to 460 s each on 16 vCPUs (AMD EPYC)."]}